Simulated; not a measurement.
{"formula": "RuRh2Zn", "space_group": "P4/mmm", "property": "relaxed structure and formation energy", "method": {"name": "r²SCAN", "program": "dft", "known_error": "On alloys and other crystals with few anions or none in our tests, it missed measured formation enthalpies by 0.05 eV per atom and volumes by 1.5% on average. Its competing phases and elements may have used any of our builds. Put on one zero, their energies agreed within 0.13 meV per atom in nine of ten, but about one magnetic run in fifty ended in another state."}, "notes": ["A learned potential took the relaxation's first steps, and DFT finished it. No distortion of lower symmetry was looked for, except any that an order of spins or orbitals brings, so the crystal may be unstable against one.", "The hull is built from a list of measured and predicted phases of these elements, in the same method. Most of those were relaxed by a learned potential and then loosely by DFT, which in a few left the potential's cell as it was.", "In our tests the cohesive energies of 22 transition metals missed by 0.4 eV per atom on average, and a compound carries its elements' errors in proportion.", "The states at the Fermi level are averaged over about 0.1 eV.", "The formation energy is relative to hcp Ru, fcc Rh and hcp Zn.", "Our list of phases has no other structure of this formula, so none was compared."], "structure": {"cell": {"a": 2.727, "c": 7.264}, "sites": [["Ru", "1a", 0, 0, 0], ["Rh", "2h", 0.5, 0.5, 0.2501], ["Zn", "1b", 0, 0, 0.5]], "relaxed_in": "r²SCAN", "before_relaxation": {"source": "a calculated one from the Alexandria database", "space_group": "P4/mmm", "cell": {"a": 2.752, "c": 7.39}, "sites": [["Ru", "1a", 0, 0, 0], ["Rh", "2h", 0.5, 0.5, 0.2485], ["Zn", "1b", 0, 0, 0.5]]}}, "values": {"formation_energy_eV_per_atom": -0.176, "energy_above_hull_meV_per_atom": 46, "cohesive_energy_eV_per_atom": 4.84, "band_gap_eV": 0.0, "states_at_fermi_level_per_eV_per_atom": 0.57, "unenhanced_sommerfeld_coefficient_mJ_per_K2_per_mol_of_atoms": 1.33, "density_g_per_cm3": 11.44, "volume_Å3_per_atom": 13.51, "magnetic_order": "none", "dimensions_of_bonding": 3, "is_polar": false, "nearest_neighbours_Å": {"Rh–Zn": 2.65, "Ru–Rh": 2.65}, "neighbours": {"Ru": "8 Rh at 2.65 Å and 4 Ru at 2.73 Å [cuboctahedron]", "Rh": "4 Zn at 2.65 Å, 4 Ru at 2.65 Å and 4 Rh at 2.73 Å [cuboctahedron]", "Zn": "8 Rh at 2.65 Å and 4 Zn at 2.73 Å [cuboctahedron]"}, "shortest_distances_of_other_pairs_Å": {"Ru–Zn": 3.63}, "lowest_mixture_of_other_formulas": [{"formula": "RuRh", "space_group": "P-3m1", "share_of_atoms": 0.5, "formation_energy_eV_per_atom": -0.008, "structure_is_from": "Alexandria"}, {"formula": "RhZn", "space_group": "Pm-3m", "share_of_atoms": 0.5, "formation_energy_eV_per_atom": -0.436, "structure_is_from": "the Materials Project"}], "energy_above_that_mixture_meV_per_atom": 46}, "notes_on_the_results": {"notes": ["No lower state came from starting with parallel or opposed spins. The first, coarse run had moments, which died in the relaxation."]}, "run_times": {"relaxation_and_ground_state": ["The learned potential PET-MAD, first guess at the structure, which DFT may not use (4 atoms): 13 s on 4 vCPUs (AMD EPYC).", "r²SCAN single point, 11 runs: from 5 s (4 atoms, 196 k-points, spin-polarised) to 20 s (8 atoms, 400 k-points, spin-polarised, light settings) on 4 vCPUs, summing to 99 s.", "r²SCAN relaxation, 2 runs (4 atoms, 726 k-points, spin-polarised, 5 steps): 9 to 12 s each on 4 vCPUs (AMD EPYC).", "r²SCAN relaxation (4 atoms, 3,888 k-points, 5 steps): 7 s on 16 vCPUs (AMD EPYC).", "r²SCAN single point with band energies (4 atoms, 784 k-points, bands at 355 k-points): 11 s on 4 vCPUs (Intel Xeon).", "Together these used 11 vCPU-minutes."]}}